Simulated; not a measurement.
{"formula": "Li2BaSi", "space_group": "Pmmn", "property": "surface energy and work function", "of": {"face": "(0 0 1)", "termination": "Ba, with Si at 1.34 Å beneath it as cut"}, "method": {"name": "r²SCAN on a slab", "program": "dft", "known_error": "In our r²SCAN tests, work functions were 0.2 eV too low on average and up to 0.7 (37 faces of 16 crystals), and five elements' mean surface energies within 21% of measurement; compounds' are untested."}, "notes": ["The surface stress is rough: in our test on one face of a metal, it went from 0.8 to 1.9 N/m with the mesh and the thickness.", "The cut breaks 12.7 Ba–Ba (4.27 Å), 12.7 Ba–Si (3.45 Å) and 12.7 Li–Ba (3.47 Å) bonds per nm², for the two new faces together.", "The slab is bare and stoichiometric. A learned potential (PET-OMat) chose its cut and starting positions, from which r²SCAN relaxed it. A reconstruction may have been missed, and no other thickness was tried."], "caution": "The crystal's structure or ground state is in some doubt; see the notes after the results.", "values": {"surface_energy_J_per_m2": 0.73, "work_function_eV": 1.94, "tensile_surface_stress_averaged_over_directions_N_per_m": -0.1, "outer_atoms_move_out_from_slab_middle_A": {"Ba": -0.51}}, "structure": {"origin_choice": 2, "cell": {"a": 4.665, "b": 6.731, "c": 6.305}, "sites": [["Li", "4e", 0.25, 0.0501, 0.0887], ["Ba", "2a", 0.25, 0.25, 0.5956], ["Si", "2b", 0.25, 0.75, 0.8085]], "relaxed_in": "r²SCAN", "starting_structure": "a measured one from the Crystallography Open Database", "slab": {"atoms": 16, "thickness_A": 12.6, "surface_cell": {"a": 4.66, "b": 6.73, "gamma": 90.0}}}, "ground_state": {"method": "r²SCAN", "program": "dft", "energy_above_hull_meV_per_atom": 0, "magnetic_order": "none"}, "notes_on_the_results": {"notes": ["The remaining notes are on the crystal's structure and ground state.", "The ground state's bands, in r²SCAN, touch or overlap only slightly, and that functional can close a real gap."]}, "run_times": {"this_property": ["The learned potential PET-OMat, first guess at the structure, which DFT may not use (8 atoms): 7 s on 4 vCPUs (Intel Xeon).", "The learned potential PET-OMat, screening and relaxations of candidate slabs, 4 runs (at most 112 atoms): from 33 s (1 face) to 2.5 min (12 faces) on 16 vCPUs (AMD EPYC), summing to 4.6 min.", "r²SCAN relaxation in a fixed cell, 3 runs (cell with vacuum): from 16 s (16 atoms, 48 k-points, 4 steps) to 30 s (24 atoms, 32 k-points, 6 steps) on 16 vCPUs (AMD EPYC), summing to 63 s.", "r²SCAN single point, 6 runs: from 10 s (8 atoms, 1,188 k-points) to 22 s (24 atoms, 72 k-points, cell with vacuum) on 16 vCPUs (AMD EPYC), summing to 85 s.", "r²SCAN single point with band energies (16 atoms, 108 k-points, bands at 22 k-points, cell with vacuum): 15 s on 16 vCPUs (AMD EPYC).", "Together these used 2.0 vCPU-hours.", "These runs were for 3 cuts of its faces together."]}}